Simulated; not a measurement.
{"formula": "Sr2AlTaO6", "space_group": "Fm-3m", "property": "spin–orbit splittings at the band edges", "method": {"name": "r²SCAN with spin–orbit coupling", "program": "dft", "known_error": "In our tests on 11 semiconductors with no atom heavier than tellurium, r²SCAN's split-off energies were typically 5% under the measured ones (in Carrier and Wei, arXiv:cond-mat/0403409), while its gaps are usually too narrow, and its spin splittings have had only one test against measurement (Sakano et al., arXiv:1205.3005)."}, "notes": ["The bands, and so the gap, were made self-consistent with spin–orbit coupling, with no atom moved.", "The crystal has an inversion, which with time reversal keeps every level twofold, so no band's spins are split.", "The remaining notes are on the crystal's structure and ground state.", "In a wide-gap oxide of Ti, V, Nb, Ta, Mo or W, the gap in r²SCAN is typically 0 to 15% below the measured edge of absorption, by our tests.", "With spin–orbit coupling a gap in r²SCAN is usually too narrow, so it needn't be nearer the real one than the gap without."], "structure": {"cell": {"a": 7.787}, "sites": [["Sr", "8c", 0.25, 0.25, 0.25], ["Al", "4a", 0, 0, 0], ["Ta", "4b", 0.5, 0.5, 0.5], ["O", "24e", 0.2457, 0, 0]], "relaxed_in": "r²SCAN", "starting_structure": "a calculated one from the Materials Cloud three-dimensional crystals database, as copied in the data set Massive Atomic Diversity"}, "values": {"r²SCAN_gap_without_the_coupling_eV": 4.18, "r²SCAN_gap_with_the_coupling_eV": 4.07, "valence_top_at": "Γ", "conduction_bottom_at": "Γ", "valence_split_off_energy_eV": 0.018, "valence_spin_splitting_meV": 0, "valence_spin_splitting_coefficient_α_eV_Å": 0, "conduction_split_off_energy_eV": 0.35, "conduction_spin_splitting_meV": 0, "conduction_spin_splitting_coefficient_α_eV_Å": 0}, "ground_state": {"method": "r²SCAN", "program": "dft", "energy_above_hull_meV_per_atom": 0, "magnetic_order": "none"}, "notes_on_the_results": {"notes": ["Without the coupling, the valence edge at Γ is a threefold level. With it, the edge there is fourfold, counting spins, and a twofold level lies 18 meV lower, which is the split-off energy.", "Without the coupling, the conduction edge at Γ is a threefold level. With it, the edge there is fourfold, counting spins, and a twofold level lies 350 meV higher, which is the split-off energy."]}, "run_times": {"this_property": ["r²SCAN+SOC single point with band energies (10 atoms, 4×4×4 k-mesh, with a search for the band edges): 21 s on 16 vCPUs (Intel Xeon)."]}}